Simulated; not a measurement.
{"formula": "YCuAl", "space_group": "P-62m", "property": "relaxed structure and formation energy", "method": {"name": "r²SCAN", "program": "dft", "known_error": "On alloys and other crystals with few anions or none in our tests, it missed measured formation enthalpies by 0.05 eV per atom and volumes by 1.5% on average."}, "notes": ["A learned potential took the relaxation's first steps, and DFT finished it. No distortion of lower symmetry was looked for, except any that an order of spins or orbitals brings, so the crystal may be unstable against one.", "The hull is built from a list of measured and predicted phases of these elements, in the same method. Most of those were relaxed by a learned potential and then loosely by DFT, which in a few left the potential's cell as it was.", "In our tests the cohesive energies of 22 transition metals missed by 0.4 eV per atom on average, and a compound carries its elements' errors in proportion.", "The states at the Fermi level are averaged over about 0.1 eV.", "A label such as Cu1 counts that element's sites, in the structure's order.", "The formation energy is relative to hcp Y (ferromagnetic in r²SCAN, unlike the real metal; the moments lower it by about 40 meV per atom), fcc Cu and fcc Al."], "structure": {"cell": {"a": 7.013, "c": 4.019}, "sites": [["Y", "3f", 0.4142, 0, 0], ["Cu", "1a", 0, 0, 0], ["Cu", "2d", "1/3", "2/3", 0.5], ["Al", "3g", 0.7668, 0, 0.5]], "relaxed_in": "r²SCAN", "before_relaxation": {"source": "a calculated one from the Materials Project", "space_group": "P-62m", "cell": {"a": 7.02, "c": 4.004}, "sites": [["Y", "3f", 0.4142, 0, 0], ["Cu", "1a", 0, 0, 0], ["Cu", "2d", "1/3", "2/3", 0.5], ["Al", "3g", 0.7674, 0, 0.5]]}}, "values": {"formation_energy_eV_per_atom": -0.486, "energy_above_hull_meV_per_atom": 0, "cohesive_energy_eV_per_atom": 4.35, "band_gap_eV": 0.0, "states_at_fermi_level_per_eV_per_atom": 0.6, "unenhanced_sommerfeld_coefficient_mJ_per_K2_per_mol_of_atoms": 1.41, "density_g_per_cm3": 5.22, "volume_Å3_per_atom": 19.02, "magnetic_order": "none", "dimensions_of_bonding": 3, "is_polar": false, "nearest_neighbours_Å": {"Cu–Al": 2.59, "Y–Cu": 2.91}, "neighbours": {"Y": "5 Cu (1 at 2.91 and 4 at 2.92 Å), 6 Al (2 at 3.19 and 4 at 3.23 Å) and 4 Y at 3.66 Å", "Cu1": "6 Al at 2.59 Å and 3 Y at 2.91 Å", "Cu2": "3 Al at 2.76 Å and 6 Y at 2.92 Å", "Al": "4 Cu (2 at 2.59 and 2 at 2.76 Å), 2 Al at 2.83 Å and 6 Y (2 at 3.19 and 4 at 3.23 Å)"}, "lowest_mixture_of_other_formulas": [{"formula": "Y2Cu2Al", "space_group": "Immm", "share_of_atoms": 0.5, "formation_energy_eV_per_atom": -0.375, "structure_is_from": "Alexandria"}, {"formula": "Y3CuAl5", "space_group": "P-62m", "share_of_atoms": 0.3, "formation_energy_eV_per_atom": -0.535, "structure_is_from": "Alexandria"}, {"formula": "YCu3Al2", "space_group": "Cmmm", "share_of_atoms": 0.2, "formation_energy_eV_per_atom": -0.445, "structure_is_by_analogy": true}], "energy_above_that_mixture_meV_per_atom": -49}, "notes_on_the_results": {"notes": ["Learned potentials relaxed some other structures of this formula and put them higher, and DFT didn't calculate them, so one may still be lower. The nearest are in space groups Pnma and Imma, and are estimated to lie about 30 and 75 meV per atom higher.", "The relaxed crystal is itself among the listed phases, one from the Materials Project, and the Materials Project or the COD lists a sample in its space group.", "No lower state came from starting with parallel or opposed spins."]}, "run_times": {"relaxation_and_ground_state": ["r²SCAN single point, 11 runs: from 16 s (9 atoms, 225 k-points, light settings) to 94 s (9 atoms, 225 k-points, spin-polarised, light settings) on 4 vCPUs (AMD EPYC), summing to 8.6 min.", "r²SCAN single point, 3 runs (18 atoms, spin-polarised, light settings): from 45 s to 93 s (both of those: 180 k-points) on 16 vCPUs, summing to 3.2 min.", "r²SCAN relaxation (9 atoms, 243 k-points, 6 steps): 1.8 min on 4 vCPUs (AMD EPYC).", "r²SCAN single point with band energies (9 atoms, 360 k-points, bands at 134 k-points): 10 s on 16 vCPUs (AMD EPYC).", "Together these used 95 vCPU-minutes."]}}